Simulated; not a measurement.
{"formula": "Ba3YFe2O9", "space_group": "P3m1", "property": "electric field gradients and quadrupole couplings", "method": {"name": "r²SCAN+U (U = 2.5 eV on Fe)", "program": "dft", "known_error": "In our tests on 74 crystals, none a known magnet or with a U, 83 quadrupole couplings lay typically 10% from the measured ones, but small ones can be far off, and in four salts with nearly degenerate d orbitals Fe's Mössbauer splittings were mostly 1.6 to 3 times too large."}, "notes": ["The gradients are for atoms at rest. Vzz is the tensor's principal value of largest size. A coupling is the size of eQVzz/h, for the isotope's tabulated quadrupole moment Q (Stone, IAEA, INDC(NDS)-0833, 2021). A site's number counts its element's sites in the structure's order.", "The gradients are those of the magnetic state, whose order, uneven filling of the orbitals or slight distortion can give a site a gradient or an asymmetry that the structure's symmetry forbids. Where it makes a site's atoms differ, the largest is given. An NQR line leaves out the hyperfine field of that order, which would split it.", "The remaining notes are on the crystal's structure and ground state.", "In our tests on oxides, the gap in r²SCAN with a U missed measured ones by 0.5 eV on average, and was about as often too wide as too narrow.", "r²SCAN+U can choose the wrong magnetic order, or give one to a crystal that really has none."], "caution": "The crystal's structure or ground state is in some doubt; see the notes after the results.", "values": {"sites": {"Ba1": {"Vzz_1e21_V_per_m2": 3.68, "asymmetry": 0.0, "isotope": "137Ba", "quadrupole_coupling_size_MHz": 21.0, "highest_NQR_line_MHz": 10.5}, "Ba2": {"Vzz_1e21_V_per_m2": 2.85, "asymmetry": 0.0, "isotope": "137Ba", "quadrupole_coupling_size_MHz": 16.3, "highest_NQR_line_MHz": 8.13}, "Ba3": {"Vzz_1e21_V_per_m2": 2.7, "asymmetry": 0.0, "isotope": "137Ba", "quadrupole_coupling_size_MHz": 15.4, "highest_NQR_line_MHz": 7.7}, "Ba4": {"Vzz_1e21_V_per_m2": 11.0, "asymmetry": 0.0, "isotope": "137Ba", "quadrupole_coupling_size_MHz": 62.5, "highest_NQR_line_MHz": 31.2}, "Ba5": {"Vzz_1e21_V_per_m2": 2.06, "asymmetry": 0.0, "isotope": "137Ba", "quadrupole_coupling_size_MHz": 11.7, "highest_NQR_line_MHz": 5.86}, "Ba6": {"Vzz_1e21_V_per_m2": 4.3, "asymmetry": 0.0, "isotope": "137Ba", "quadrupole_coupling_size_MHz": 24.6, "highest_NQR_line_MHz": 12.3}, "Y1": {"Vzz_1e21_V_per_m2": 1.88, "asymmetry": 0.0}, "Y2": {"Vzz_1e21_V_per_m2": -0.47, "asymmetry": 0.0}, "Fe1": {"Vzz_1e21_V_per_m2": 0.3, "asymmetry": 0.0}, "Fe2": {"Vzz_1e21_V_per_m2": 0.099, "asymmetry": 0.0}, "Fe3": {"Vzz_1e21_V_per_m2": 0.35, "asymmetry": 0.0}, "Fe4": {"Vzz_1e21_V_per_m2": 0.33, "asymmetry": 0.0}, "O1": {"Vzz_1e21_V_per_m2": 9.14, "asymmetry": 0.08, "Vzz_axis": "towards a neighbouring Fe", "isotope": "17O", "quadrupole_coupling_size_MHz": 5.66, "highest_NQR_line_MHz": 1.69}, "O2": {"Vzz_1e21_V_per_m2": 9.36, "asymmetry": 0.09, "Vzz_axis": "towards a neighbouring Fe", "isotope": "17O", "quadrupole_coupling_size_MHz": 5.79, "highest_NQR_line_MHz": 1.74}, "O3": {"Vzz_1e21_V_per_m2": -11.3, "asymmetry": 0.18, "Vzz_axis": "at right angles to c", "isotope": "17O", "quadrupole_coupling_size_MHz": 7.02, "highest_NQR_line_MHz": 2.09}, "O4": {"Vzz_1e21_V_per_m2": 10.9, "asymmetry": 0.41, "Vzz_axis": "towards a neighbouring Fe", "isotope": "17O", "quadrupole_coupling_size_MHz": 6.74, "highest_NQR_line_MHz": 1.96}, "O5": {"Vzz_1e21_V_per_m2": 7.83, "asymmetry": 0.05, "Vzz_axis": "towards a neighbouring Fe", "isotope": "17O", "quadrupole_coupling_size_MHz": 4.85, "highest_NQR_line_MHz": 1.45}, "O6": {"Vzz_1e21_V_per_m2": 1.79, "asymmetry": 0.12, "Vzz_axis": "along its bonds to Fe and Y", "isotope": "17O", "quadrupole_coupling_size_MHz": 1.11, "highest_NQR_line_MHz": 0.331}}}, "structure": {"cell": {"a": 5.823, "c": 14.363}, "sites": [["Ba", "1a", 0, 0, 0], ["Ba", "1a", 0, 0, 0.4993], ["Ba", "1b", "1/3", "2/3", 0.1521], ["Ba", "1b", "1/3", "2/3", 0.8541], ["Ba", "1c", "2/3", "1/3", 0.3392], ["Ba", "1c", "2/3", "1/3", 0.6631], ["Y", "1a", 0, 0, 0.2484], ["Y", "1a", 0, 0, 0.7503], ["Fe", "1b", "1/3", "2/3", 0.4088], ["Fe", "1b", "1/3", "2/3", 0.5896], ["Fe", "1c", "2/3", "1/3", 0.0915], ["Fe", "1c", "2/3", "1/3", 0.9061], ["O", "3d", 0.1799, 0.8201, 0.3427], ["O", "3d", 0.1803, 0.8197, 0.6552], ["O", "3d", 0.4757, 0.5243, 0.4979], ["O", "3d", 0.52, 0.48, 0.0117], ["O", "3d", 0.8195, 0.1805, 0.1662], ["O", "3d", 0.8279, 0.1721, 0.8368]], "relaxed_in": "r²SCAN+U (U = 2.5 eV on Fe)", "starting_structure": "a guess, made by putting other elements into another crystal's structure, and relaxing or resizing it with learned potentials"}, "ground_state": {"method": "r²SCAN+U", "program": "dft", "energy_above_hull_meV_per_atom": 8, "magnetic_order": "ferrimagnetic", "kind_of_order_is_decided_in_this_method": false}, "notes_on_the_results": {"notes": ["By Löwdin's projections, O2's p orbital along the axis of Vzz holds 1.48 electrons, and the two across it 1.73 each on average; O3's p orbital along the axis of Vzz holds 1.80 electrons, and the two across it 1.55 each on average; O4's p orbital along the axis of Vzz holds 1.47 electrons, and the two across it 1.74 each on average. These counts move charge from anions to cations, so they compare only between sites with like neighbours, and to about 0.03 electron. In our tests such counts followed large changes of a gradient, but not always those of about 10%.", "The remaining notes are on the crystal's structure and ground state.", "The crystal's relaxation began in space group P6_3/mmc with 30 atoms in the primitive cell, and didn't keep that symmetry.", "Another structure of this formula, one built by analogy with a form of Ba₃YRu₂O₉, in space group Cmc2_1, lies 6 meV per atom below the crystal.", "The magnetic order is undecided, since the states that were compared may fill their orbitals differently.", "Against the structure on which the magnetic orders were first compared, the lowest one's relaxation shifts atoms by up to 0.15 Å."]}, "run_times": {"this_property": ["r²SCAN+U single point with electric field gradients (30 atoms, 144 k-points, spin-polarised): 61 s on 16 vCPUs (AMD EPYC).", "r²SCAN+U single point (30 atoms, 144 k-points, spin-polarised): 73 s on 16 vCPUs (AMD EPYC).", "Together these used 36 vCPU-minutes."]}}